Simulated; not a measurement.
{"formula": "La7RhPt4", "space_group": "Cm", "property": "relaxed structure and formation energy", "method": {"name": "r²SCAN", "program": "our DFT code", "known_error": "On alloys and other crystals with few anions or none in our tests, it missed measured formation enthalpies by 0.05 eV per atom and volumes by 1.5% on average. Its competing phases and elements may have used any of our builds. Put on one zero, their energies agreed within 0.13 meV per atom in nine of ten, but about one magnetic run in fifty ended in another state."}, "notes": ["A learned potential took the relaxation's first steps, and DFT finished it. No distortion of lower symmetry was looked for, except any that an order of spins or orbitals brings, so the crystal may be unstable against one.", "The values with spin–orbit coupling rest on a further run, with no atom moved. All the others leave it out. In our tests on six compounds, our DFT code and VASP differed by 0.01 eV per atom on average in the coupling's effect on the formation energy.", "The hull is built from a list of measured and predicted phases of these elements, in the same method. Most of those were relaxed by a learned potential and then loosely by DFT, which in a few left the potential's cell as it was.", "In our tests the cohesive energies of 22 transition metals missed by 0.4 eV per atom on average, and a compound carries its elements' errors in proportion.", "The states at the Fermi level are averaged over about 0.1 eV.", "A label such as La1 counts that element's sites, in the structure's order.", "The formation energy is relative to double hcp La, fcc Rh and fcc Pt.", "Our list of phases has no other structure of this formula, so none was compared."], "values": {"formation_energy_eV_per_atom": -1.009, "energy_above_hull_meV_per_atom": 15, "cohesive_energy_eV_per_atom": 5.65, "band_gap_eV": 0.0, "states_at_fermi_level_per_eV_per_atom": 0.71, "unenhanced_sommerfeld_coefficient_mJ_per_K2_per_mol_of_atoms": 1.67, "density_g_per_cm3": 8.76, "volume_Å3_per_atom": 29.31, "magnetic_order": "none", "formation_energy_with_spin_orbit_eV_per_atom": -0.984, "band_gap_with_spin_orbit_eV": 0.0, "states_at_fermi_level_with_spin_orbit_per_eV_per_atom": 0.7, "dimensions_of_bonding": 3, "is_polar": true, "nearest_neighbours_Å": {"La–Rh": 2.86, "La–Pt": 2.93}, "neighbours": {"La1": "2 Rh at 2.92 Å, 3 Pt (1 at 2.96 and 2 at 3.36 Å) and 9 La at 3.76 to 4.21 Å", "La2 and La4": "5 Pt at 2.94 to 3.19 Å and 5 La at 3.76 to 3.97 Å", "La3": "2 Rh at 2.86 Å, 2 Pt at 2.96 Å and 12 La at 3.99 to 4.22 Å [2 more Pt at 4.18 to 4.27 Å]", "La5": "1 Rh at 2.90 Å, 4 Pt (2 at 2.95 and 2 at 3.34 Å) and 8 La at 3.82 to 4.13 Å", "La6": "4 Pt (2 at 2.93, 1 at 2.96 and 1 at 2.98 Å) and 3 La (1 at 3.90 and 2 at 3.96 Å)", "La7": "1 Rh at 2.91 Å, 3 Pt (2 at 2.95 and 1 at 2.97 Å) and 8 La at 3.97 to 4.20 Å", "Rh": "6 La at 2.86 to 2.92 Å [octahedron, angles 87 to 95°]", "Pt1 and Pt2": "7 La at 2.93 to 3.36 Å", "Pt3 and Pt4": "6 La at 2.94 to 2.98 Å [octahedron, angles 84 to 97°]"}, "lowest_mixture_of_other_formulas": [{"formula": "La4Pt3", "space_group": "R-3c", "share_of_atoms": 0.778, "formation_energy_eV_per_atom": -1.126, "structure_is_from": "Alexandria"}, {"formula": "La5Rh3", "space_group": "P-1", "share_of_atoms": 0.222, "formation_energy_eV_per_atom": -0.67, "structure_is_from": "Alexandria"}], "energy_above_that_mixture_meV_per_atom": 15}, "structure": {"cell": {"a": 13.914, "b": 4.128, "c": 12.679, "beta": 105.02}, "sites": [["La", "2a", 0, 0, 0], ["La", "2a", 0.0764, 0, 0.3071], ["La", "2a", 0.2328, 0, 0.8637], ["La", "2a", 0.3879, 0, 0.4117], ["La", "2a", 0.477, 0, 0.7234], ["La", "2a", 0.6914, 0, 0.577], ["La", "2a", 0.7731, 0, 0.1409], ["Rh", "2a", 0.621, 0, 0.9343], ["Pt", "2a", 0.0366, 0, 0.5428], ["Pt", "2a", 0.4292, 0, 0.1754], ["Pt", "2a", 0.7323, 0, 0.3596], ["Pt", "2a", 0.8506, 0, 0.7865]], "relaxed_in": "r²SCAN", "before_relaxation": {"source": "a calculated one from the Alexandria database", "space_group": "Cm", "cell": {"a": 13.952, "b": 4.141, "c": 12.654, "beta": 104.78}, "sites": [["La", "2a", 0, 0, 0], ["La", "2a", 0.0792, 0, 0.3076], ["La", "2a", 0.234, 0, 0.8617], ["La", "2a", 0.3899, 0, 0.4096], ["La", "2a", 0.4796, 0, 0.7211], ["La", "2a", 0.6952, 0, 0.5765], ["La", "2a", 0.7739, 0, 0.139], ["Rh", "2a", 0.6214, 0, 0.9336], ["Pt", "2a", 0.0386, 0, 0.5422], ["Pt", "2a", 0.4323, 0, 0.1751], ["Pt", "2a", 0.7347, 0, 0.3584], ["Pt", "2a", 0.853, 0, 0.785]]}}, "notes_on_the_results": {"notes": ["The relaxed crystal is itself among the listed phases, one from Alexandria.", "No lower state came from starting with parallel or opposed spins."]}, "run_times": {"relaxation_and_ground_state": ["The learned potential PET-MAD, first guess at the structure, which DFT may not use (12 atoms): 14 s on 4 vCPUs (AMD EPYC).", "Our DFT code, r²SCAN single point, 2 runs (12 atoms): 34 s (120 k-points, light settings) and 68 s (36 k-points, spin-polarised) on 4 vCPUs (AMD EPYC).", "Our DFT code, r²SCAN single point, 12 runs (12 atoms): from 19 s to 29 s (both of those: 120 k-points, spin-polarised, light settings) on 16 vCPUs, summing to 4.9 min.", "Our DFT code, r²SCAN relaxation (12 atoms, 120 k-points, 5 steps): 32 s on 16 vCPUs (AMD EPYC).", "Our DFT code, r²SCAN single point with band energies (12 atoms, 120 k-points, bands at 180 k-points): 56 s on 16 vCPUs (AMD EPYC).", "Our DFT code, r²SCAN single point with density of states (12 atoms, 80 k-points, 640-point k-mesh for the density of states): 32 s on 16 vCPUs (AMD EPYC).", "Our DFT code, r²SCAN+SOC single point with density of states (12 atoms, 80 k-points, 640-point k-mesh for the density of states): 3.7 min on 16 vCPUs (AMD EPYC).", "Together these used 3.0 vCPU-hours."]}}